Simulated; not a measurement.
{"formula": "NaGaTa(PO4)3", "space_group": "R3c", "property": "relaxed structure and formation energy", "method": {"name": "r²SCAN", "program": "dft", "known_error": "On oxides and halides in our tests, it missed measured formation enthalpies by 0.07 eV per atom and volumes by 1% on average. Its competing phases and elements may have used any of our builds. Put on one zero, their energies agreed within 0.13 meV per atom in nine of ten, but about one magnetic run in fifty ended in another state."}, "notes": ["A learned potential took the relaxation's first steps, and DFT finished it. No distortion of lower symmetry was looked for, except any that an order of spins or orbitals brings, so the crystal may be unstable against one.", "The values with spin–orbit coupling rest on a further run, with no atom moved. All the others leave it out.", "The hull is built from a list of measured and predicted phases of these elements, in the same method. Most of those were relaxed by a learned potential and then loosely by DFT, which in a few left the potential's cell as it was.", "In our tests the cohesive energies of 22 transition metals missed by 0.4 eV per atom on average, and a compound carries its elements' errors in proportion.", "A label such as O1 counts that element's sites, in the structure's order.", "Our list of phases has no other structure of this formula, so none was compared.", "The relaxed crystal is itself among the listed phases, one from the Materials Project.", "In a wide-gap oxide of Ti, V, Nb, Ta, Mo or W, the gap in r²SCAN is typically 0 to 15% below the measured edge of absorption, by our tests."], "values": {"formation_energy_eV_per_atom": -2.548, "energy_above_hull_meV_per_atom": 2, "cohesive_energy_eV_per_atom": 5.67, "band_gap_eV": 3.93, "gap_is_direct": true, "least_direct_gap_eV": 3.93, "density_g_per_cm3": 3.99, "volume_Å3_per_atom": 12.9, "magnetic_order": "none", "formation_energy_with_spin_orbit_eV_per_atom": -2.547, "band_gap_with_spin_orbit_eV": 3.85, "least_direct_gap_with_spin_orbit_eV": 3.85, "dimensions_of_bonding": 3, "is_polar": true, "nearest_neighbours_Å": {"P–O": 1.5, "Ga–O": 1.92, "Ta–O": 1.95, "Na–O": 2.35}, "neighbours": {"Na": "6 O (3 at 2.35 and 3 at 2.57 Å)", "Ga": "6 O (3 at 1.92 and 3 at 1.97 Å) [GaO₆ octahedron, angles 83 to 95°]", "Ta": "6 O (3 at 1.95 and 3 at 1.98 Å) [TaO₆ octahedron, angles 86 to 93°]", "P": "4 O at 1.50 to 1.57 Å", "O1": "1 P at 1.57 Å, 1 Ta at 1.98 Å (P–O–Ta 144°) and 1 Na at 2.57 Å", "O2": "1 P at 1.50 Å and 1 Ga at 1.92 Å (P–O–Ga 154°)", "O3": "1 P at 1.56 Å and 1 Ta at 1.95 Å (P–O–Ta 156°)", "O4": "1 P at 1.51 Å, 1 Ga at 1.97 Å (P–O–Ga 145°) and 1 Na at 2.35 Å"}, "shortest_distances_of_other_pairs_Å": {"Na–Ga": 3.07, "Na–Ta": 3.25}, "lowest_mixture_of_other_formulas": [{"formula": "NaGaP2O7", "space_group": "P2_1/c", "share_of_atoms": 0.611, "formation_energy_eV_per_atom": -2.383, "structure_is_from": "the Materials Project"}, {"formula": "TaO(PO4)", "space_group": "Pnma", "share_of_atoms": 0.389, "formation_energy_eV_per_atom": -2.812, "structure_is_from": "the Materials Project"}], "energy_above_that_mixture_meV_per_atom": 2}, "structure": {"cell": {"a": 8.571, "c": 21.9}, "sites": [["Na", "6a", 0, 0, 0.0019], ["Ga", "6a", 0, 0, 0.1421], ["Ta", "6a", 0, 0, 0.3536], ["P", "18b", 0.0097, 0.2929, 0.2448], ["O", "18b", 0.0258, 0.1941, 0.909], ["O", "18b", 0.0244, 0.2018, 0.1883], ["O", "18b", 0.1555, 0.4716, 0.9697], ["O", "18b", 0.1709, 0.4789, 0.2509]], "relaxed_in": "r²SCAN", "before_relaxation": {"source": "a calculated one from the Materials Project", "space_group": "R3c", "cell": {"a": 8.625, "c": 22.465}, "sites": [["Na", "6a", 0, 0, 0], ["Ga", "6a", 0, 0, 0.1439], ["Ta", "6a", 0, 0, 0.351], ["P", "18b", 0.008, 0.2921, 0.2448], ["O", "18b", 0.0271, 0.1939, 0.9054], ["O", "18b", 0.0331, 0.2064, 0.1896], ["O", "18b", 0.1626, 0.4647, 0.968], ["O", "18b", 0.1677, 0.4783, 0.2537]]}}, "notes_on_the_results": {"notes": ["Through its 6 O, Na shares faces with 1 Ga and 1 Ta, and corners with 6 P. Through its 6 O, Ga shares a face with 1 Na, and corners with 6 P. Through its 6 O, Ta shares a face with 1 Na, and corners with 6 P. Through its 4 O, P shares corners with 2 Na, 2 Ga and 2 Ta.", "The formation energy is relative to bcc Na, α-Ga, bcc Ta, black P (measured enthalpies usually start from red P or else from white P, which lies higher) and O₂ molecules.", "No moments survive from a start with parallel spins.", "The band gap is direct, at Γ."]}, "run_times": {"relaxation_and_ground_state": ["The learned potential PET-MAD, first guess at the structure, which DFT may not use (36 atoms): 19 s on 4 vCPUs (AMD EPYC).", "r²SCAN single point, 2 runs (36 atoms): 10 s (16 k-points) and 65 s (3×3×3 k-mesh, spin-polarised) on 4 vCPUs (Intel Xeon).", "r²SCAN single point (36 atoms, 108 k-points): 23 s on 16 vCPUs (Intel Xeon).", "r²SCAN relaxation (36 atoms, 3×3×3 k-mesh, 5 steps): 22 s on 16 vCPUs (Intel Xeon).", "r²SCAN single point with band energies (36 atoms, 3×3×3 k-mesh, bands at 35 k-points): 34 s on 16 vCPUs (Intel Xeon).", "r²SCAN single point with band energies (36 atoms, 3×3×3 k-mesh, bands at 3 k-points): 30 s on 4 vCPUs (Intel Xeon).", "r²SCAN+SOC single point with band energies (36 atoms, 16 k-points, bands at 7 k-points): 37 s on 16 vCPUs (Intel Xeon).", "Together these used 39 vCPU-minutes."]}}